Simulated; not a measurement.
{"formula": "Sr(BrO3)2", "space_group": "Cc", "property": "electronic permittivity and Born charges", "method": {"name": "HSE06 perturbation theory, with the ions held, on the structure from r²SCAN", "program": "dft", "known_error": "In our tests of HSE06 on 19 crystals without moments, the electronic permittivity was typically 2% from the measured one, and at worst 35% too low."}, "notes": ["The indices and the reflectance, at normal incidence, hold well below the gap and above the vibrations, and the polarisability is by Clausius and Mossotti's relation. A single permittivity is a mean over directions, and the single index and the reflectance follow from the mean electronic permittivity. The principal indices are listed lowest first, and the birefringence is their spread.", "Tensors have x along a and y in the plane of a and b, and a Born tensor is that of the atom at its site's listed position, with a row for each direction of the field. An element's sites are numbered in the structure's order.", "The structure's stability wasn't tested in HSE06.", "The remaining notes are on the crystal's structure and ground state.", "The gap in r²SCAN is typically 20 to 30% too narrow, by our tests."], "values": {"electronic_permittivity": 2.78, "refractive_index": 1.67, "principal_refractive_indices": [1.648, 1.661, 1.695], "birefringence": 0.047, "reflectance_below_the_gap": 0.063, "electronic_polarisability_Å3_per_formula_unit": 12.8, "electronic_permittivity_tensor": [[2.72, 0, 0.02], [0, 2.76, 0], [0.02, 0, 2.87]], "born_charges_e": [{"site": "Sr", "mean": 2.8, "tensor": [[2.93, -0.21, 0], [0.06, 2.74, 0.28], [-0.04, -0.14, 2.72]]}, {"site": "Br1", "mean": 2.53, "tensor": [[2.2, 0.71, 0.29], [0.49, 2.65, -0.08], [0.35, -0.27, 2.74]]}, {"site": "Br2", "mean": 2.46, "tensor": [[2.48, 0.66, -0.15], [0.74, 2.13, 0.08], [-0.13, 0.16, 2.76]]}, {"site": "O1", "mean": -1.27, "tensor": [[-0.83, -0.21, -0.05], [0.04, -1.41, -0.24], [0.28, -0.72, -1.56]]}, {"site": "O2", "mean": -1.27, "tensor": [[-1.1, -0.33, 0.64], [-0.08, -0.99, 0.26], [0.32, 0.58, -1.7]]}, {"site": "O3", "mean": -1.31, "tensor": [[-1.53, 0.49, 0.12], [1.07, -1.5, -0.2], [0, -0.03, -0.9]]}, {"site": "O4", "mean": -1.32, "tensor": [[-1.12, 0.04, -0.13], [0.31, -1.43, 0.22], [-0.52, 0.6, -1.4]]}, {"site": "O5", "mean": -1.32, "tensor": [[-1.98, -0.28, -0.08], [-0.92, -1.15, -0.12], [-0.02, -0.06, -0.84]]}, {"site": "O6", "mean": -1.3, "tensor": [[-1.05, 0.33, -0.64], [0.06, -1.03, 0.38], [-0.24, 0.45, -1.82]]}]}, "structure": {"cell": {"a": 7.591, "b": 11.775, "c": 7.435, "beta": 120.22}, "sites": [["Sr", "4a", 0, 0.1243, 0], ["Br", "4a", 0.0321, 0.4371, 0.9703], ["Br", "4a", 0.0914, 0.1855, 0.5447], ["O", "4a", 0.0297, 0.0815, 0.3709], ["O", "4a", 0.148, 0.1139, 0.7583], ["O", "4a", 0.1669, 0.4684, 0.4272], ["O", "4a", 0.1986, 0.3335, 0.1037], ["O", "4a", 0.3176, 0.2255, 0.5869], ["O", "4a", 0.3896, 0.1243, 0.2404]], "relaxed_in": "r²SCAN", "starting_structure": "a calculated one from the Materials Project"}, "ground_state": {"method": "r²SCAN", "program": "dft", "energy_above_hull_meV_per_atom": 98, "magnetic_order": "none"}, "run_times": {"this_property": ["HSE06 single point (18 atoms, 2×2×2 k-mesh): 9 s on 16 vCPUs (AMD EPYC).", "HSE06 DFPT permittivity and Born charges with their ground state (18 atoms, 2×2×2 k-mesh, further k-points of its own for the field's response): 42 s on 16 vCPUs (AMD EPYC).", "Together these used 14 vCPU-minutes."]}}